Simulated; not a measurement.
{"formula": "Rh2CuGa", "space_group": "P4/mmm", "property": "plasma frequency and Fermi velocity", "method": {"name": "r²SCAN", "program": "The DFT code and BoltzTraP2 26.3.1", "known_error": "In our tests on 28 metals, its plasma frequencies missed the measured ones by 13% in the median and were mostly too high, most of all in the magnets Fe and FeSn, at 1.7 and 2.6 times the measured."}, "notes": ["BoltzTraP2 interpolated the bands from 858 irreducible k-points. The sums over the Fermi surface are at 300 K, without spin–orbit coupling. The plasma frequency is Drude's, unscreened. All electrons are taken to have one mean free path λ, which isn't calculated. Correlations that make electrons heavier are left out."], "caution": "The crystal's structure or ground state is in some doubt; see the notes after the results.", "structure": {"cell": {"a": 4.193, "c": 2.972}, "sites": [["Rh", "2e", 0, 0.5, 0.5], ["Cu", "1a", 0, 0, 0], ["Ga", "1c", 0.5, 0.5, 0]], "relaxed_in": "r²SCAN", "starting_structure": "a calculated one from the Alexandria database"}, "values": {"plasma_frequency_eV": 4.77, "rms_fermi_velocity_1e5_m_per_s": 3.2, "resistivity_times_mean_free_path_1e-16_ohm_m2": 8.21, "lowest_plasma_frequency_eV": 4.62, "highest_plasma_frequency_eV": 5.06, "resistivity_times_mean_free_path_along_best_axis_1e-16_ohm_m2": 7.32, "resistivity_times_mean_free_path_along_worst_axis_1e-16_ohm_m2": 8.74}, "ground_state": {"method": "r²SCAN", "program": "dft", "energy_above_hull_meV_per_atom": 38, "magnetic_order": "none"}, "notes_on_the_results": {"notes": ["The plasma frequency is 4.62 eV in the ab plane and 5.06 along c, with a root mean square of 4.77. On their own k-mesh, these sums have 1.11 states per eV and atom at the Fermi level.", "The resistivity times λ is 8.74 × 10⁻¹⁶ Ω m² in the ab plane and 7.32 along c, with a harmonic mean of 8.21.", "The remaining notes are on the crystal's structure and ground state.", "Another structure of this formula, one from the Materials Project in space group Fm-3m, lies 20 meV per atom below the crystal."]}, "run_times": {"this_property": ["r²SCAN single point with band energies, 5 runs (4 atoms, 800 k-points): from 10 s (bands at 150 k-points) to 15 s (bands at 320 k-points) on 4 vCPUs (Intel Xeon), summing to 65 s.", "BoltzTraP2, band interpolation and Boltzmann transport, 3 runs (4 atoms, 5 bands): from 8 s (150 irreducible k-points) to 13 s (858 irreducible k-points) on 4 vCPUs (AMD EPYC), summing to 31 s.", "Together these used 6.4 vCPU-minutes."]}}